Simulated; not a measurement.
{"formula": "NaBa3NpO6", "space_group": "R-3c", "property": "magnetic ordering temperature, exchange couplings and magnons", "method": {"name": "r²SCAN+U (U = 1 eV on Np) fit to collinear orders' energies, with a classical Monte Carlo", "program": "The DFT code and UppASD 6.0.2", "known_error": "Our tests had too few crystals with such spins to give its error."}, "notes": ["These values belong to the calculated collinear order, which may well not be the real one, and another order would have others.", "The couplings are from the energies of collinear orders, with the relaxed crystal held. 10 runs were made, in cells of up to 44 atoms. The k-meshes have 16 to 32 points.", "The Curie–Weiss temperature is much rougher than an ordering temperature, and can have the wrong sign where couplings compete.", "With the same couplings, quantum spins S would have mean-field and Curie–Weiss temperatures (S + 1)/S times as large as these classical ones.", "With a U the couplings and magnons may still be too strong. Classical spins order too low, which can hide that in the temperature.", "The remaining notes are on the crystal's structure and ground state.", "The ground state's moments on neptunium are the spins alone, without the orbital moments that spin–orbit coupling brings. The real moments on neptunium, and their order, may be quite different, or they may vanish.", "With spin–orbit coupling a gap in r²SCAN+U is usually too narrow, so it needn't be nearer the real one than the gap without.", "r²SCAN+U can choose the wrong magnetic order, or give one to a crystal that really has none."], "caution": "Some of these results are doubtful; see the notes after them.", "values": {"curie_temperature_K": null}, "structure": {"cell": {"a": 10.553, "c": 12.201}, "sites": [["Na", "6a", 0, 0, 0.25], ["Ba", "18e", 0.3472, 0, 0.25], ["Np", "6b", 0, 0, 0], ["O", "36f", 0.0254, 0.1774, 0.3971]], "relaxed_in": "r²SCAN+U (U = 1 eV on Np)", "starting_structure": "a guess, made by putting other elements into another crystal's structure, and relaxing or resizing it with learned potentials"}, "ground_state": {"method": "r²SCAN+U", "program": "dft", "energy_above_hull_meV_per_atom": 0, "magnetic_order": "ferromagnetic", "kind_of_order_is_decided_in_this_method": false}, "notes_on_the_results": {"notes": ["Because of the f moments of Np, none of the figures below is given as a value.", "They are fitted to E = −Σ J e·e over pairs of unit vectors, so a positive J favours parallel spins. There are 3 couplings, out to 7.3 Å, which take in those of longer bonds. The fit misses the energies by 0.00 meV per spin, where those energies span 0.11 meV per spin. The spins are Np 2.0 μB, by the orders' net moments. Spin–orbit coupling is left out, and the functional describes the f moments of Np badly, so what follows may be far from the truth.", "The chief couplings in meV, each with the first atom's number of such neighbours: Np–Np 0.00 (2 at 6.10 Å), +0.02 (6 at 6.42 Å), −0.01 (6 at 7.33 Å).", "All of one atom's couplings add up to: Np +0.04 meV.", "Cooled in UppASD, the model ends in a spiral with a period of about 12 Å, 0.03 meV per spin below this order. That gain is 54.0% of the cooled state's energy. In that state the Np–Np pairs at 6.42 Å that are parallel in this order have a mean cosine of +0.50, and the Np–Np pairs at 7.33 Å that are parallel in this order have a mean cosine of −0.50.", "In a classical Monte Carlo (UppASD) the cooled state orders at 0.22 K, against 0.37 K in mean field. That state isn't the collinear order that was calculated. The Curie–Weiss temperature is +0.17 K for these classical spins.", "The remaining notes are on the crystal's structure and ground state.", "The magnetic order is undecided, since the lowest states are too close to rank with confidence.", "The gap depends on the order: in r²SCAN+U and on the same k-points, another state, with opposed spins and no net moment, has a gap that is 0.18 eV wider."]}, "run_times": {"this_property": ["r²SCAN+U single point, 2 runs (22 atoms, 32 k-points, spin-polarised): 25 to 60 s each on 4 vCPUs.", "r²SCAN+U single point, 8 runs (44 atoms, 16 k-points, spin-polarised): 28 to 86 s each on 16 vCPUs, summing to 7.6 min.", "UppASD, classical Heisenberg Monte Carlo temperature scan with the model's ground state (2 spins and 14 couplings per cell, supercells of some thousands of spins): 29 s on 16 vCPUs (AMD EPYC).", "Together these used 2.2 vCPU-hours."]}}